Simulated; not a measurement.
{"series": "Adatoms on one layer of pseudomorphic Cu on Ir(111)", "what_changes": "the adatom", "about": "These values are gathered from the members' own records, and the series may have further members that aren't given here. A pair of members is compared in the methods that have both. The methods disagree on it if two put it in opposite orders, each by more than any stated margin, and it's otherwise too close to tell if one is within that margin. Signs are counted likewise. A percentage is null where the mean size is within the margin. Agreement between methods doesn't show that they're right.", "quantities": [{"quantity": "barrier for hopping, in the easiest direction, in eV", "methods_and_checks": ["Plane-wave PAW in the DFT code. Sites and paths were searched on a learned potential that was corrected to each member's first method, and were converged in every semilocal one, while any hybrid's values are single points. A barrier for hopping is the highest saddle on the lowest route that was found from the adatom's lowest site to a copy of it, less that site's energy. On flat faces, mostly of metals, r²SCAN+rVV10's barriers have a median error of 26% against 87 measurements, which misses our mark of 20%. No strained, capped, alloyed or partly covered metal was among them."], "members": [{"member": "Co", "note": "Its own record lists a doubt.", "r²SCAN+rVV10": 0.084, "PBEsol": 0.288, "RPBE": 0.086}, {"member": "Cu", "r²SCAN+rVV10": 0.105, "PBEsol": 0.107, "RPBE": 0.091}, {"member": "Ir", "note": "Its own record lists a doubt.", "r²SCAN+rVV10": 0.667, "PBEsol": 0.72, "RPBE": 0.458}], "agreement": {"margin": 0.02, "all methods": {"on_each_member's_sign": {"agree": 3, "disagree": 0}, "on_each_pair's_order": {"agree": 2, "disagree": 1}}, "PBEsol against r²SCAN+rVV10": {"on_each_member's_sign": {"agree": 3, "disagree": 0}, "on_each_pair's_order": {"agree": 2, "disagree": 1}, "mean_difference": 0.0863, "mean_absolute_difference_as_percent_of_the_mean_size": 30.3, "mean_absolute_difference_in_changes_between_members_as_percent_of_their_mean_size": 34.6}, "RPBE against r²SCAN+rVV10": {"on_each_member's_sign": {"agree": 3, "disagree": 0}, "on_each_pair's_order": {"agree": 2, "disagree": 0, "too_close_to_tell": 1}, "mean_difference": -0.0737, "mean_absolute_difference_as_percent_of_the_mean_size": 26.3, "mean_absolute_difference_in_changes_between_members_as_percent_of_their_mean_size": 36.2}}}, {"quantity": "barrier for exchange with a surface atom, in eV", "methods_and_checks": ["Plane-wave PAW in the DFT code. Sites and paths were searched on a learned potential that was corrected to each member's first method, and were converged in every semilocal one, while any hybrid's values are single points. In an exchange the adatom takes a surface atom's place, and that atom becomes the adatom. On flat faces, mostly of metals, r²SCAN+rVV10's barriers have a median error of 26% against 87 measurements, which misses our mark of 20%. No strained, capped, alloyed or partly covered metal was among them."], "members": [{"member": "Co", "note": "Its own record lists a doubt.", "r²SCAN+rVV10": 0.484, "PBEsol": 0.142, "RPBE": 0.562}, {"member": "Ir", "note": "Its own record lists a doubt.", "r²SCAN+rVV10": 0.212, "PBEsol": 0.2, "RPBE": 0.065}], "agreement": {"margin": 0.02, "all methods": {"on_each_member's_sign": {"agree": 2, "disagree": 0}, "on_each_pair's_order": {"agree": 0, "disagree": 1}}, "PBEsol against r²SCAN+rVV10": {"on_each_member's_sign": {"agree": 2, "disagree": 0}, "on_each_pair's_order": {"agree": 0, "disagree": 1}, "mean_difference": -0.177, "mean_absolute_difference_as_percent_of_the_mean_size": 50.9, "mean_absolute_difference_in_changes_between_members_as_percent_of_their_mean_size": 121.3}, "RPBE against r²SCAN+rVV10": {"on_each_member's_sign": {"agree": 2, "disagree": 0}, "on_each_pair's_order": {"agree": 1, "disagree": 0}, "mean_difference": -0.0345, "mean_absolute_difference_as_percent_of_the_mean_size": 32.3, "mean_absolute_difference_in_changes_between_members_as_percent_of_their_mean_size": 82.7}}}, {"quantity": "adsorption energy, in eV", "methods_and_checks": ["Plane-wave PAW in the DFT code. Sites and paths were searched on a learned potential that was corrected to each member's first method, and were converged in every semilocal one, while any hybrid's values are single points. An adsorption energy is from the clean slab and the free atom, and is negative where the atom binds. Against 26 measured adsorption energies of metal atoms, nearly all on metals, r²SCAN+rVV10's median error is 26% (0.53 eV; always guessing the measured median gives 15%), and it binds too strongly in 21. That misses our mark of 10%."], "members": [{"member": "Co", "note": "Its own record lists a doubt.", "r²SCAN+rVV10": -3.439, "PBEsol": -3.718, "RPBE": -2.635}, {"member": "Cu", "r²SCAN+rVV10": -3.419, "PBEsol": -3.335, "RPBE": -2.509}, {"member": "Mo", "note": "Its own record lists a doubt, and the adatom is only metastable on the surface. A rearranged structure has an adsorption energy of -4.76 eV in r²SCAN+rVV10.", "r²SCAN+rVV10": -3.39, "PBEsol": -4.445, "RPBE": -2.779}, {"member": "Ru", "note": "Its own record lists a doubt, and the adatom is only metastable on the surface. A rearranged structure has an adsorption energy of -5.15 eV in r²SCAN+rVV10.", "r²SCAN+rVV10": -4.037, "PBEsol": -4.992, "RPBE": -3.163}, {"member": "W", "note": "Its own record lists a doubt, and the adatom is only metastable on the surface. A rearranged structure has an adsorption energy of -6.95 eV in r²SCAN+rVV10.", "r²SCAN+rVV10": -5.286, "PBEsol": -6.083, "RPBE": -4.368}, {"member": "Ir", "note": "Its own record lists a doubt.", "r²SCAN+rVV10": -5.238, "PBEsol": -5.888, "RPBE": -4.017}], "agreement": {"margin": 0.02, "all methods": {"on_each_member's_sign": {"agree": 6, "disagree": 0}, "on_each_pair's_order": {"agree": 12, "disagree": 2, "too_close_to_tell": 1}}, "PBEsol against r²SCAN+rVV10": {"on_each_member's_sign": {"agree": 6, "disagree": 0}, "on_each_pair's_order": {"agree": 12, "disagree": 2, "too_close_to_tell": 1}, "mean_difference": -0.609, "mean_absolute_difference_as_percent_of_the_mean_size": 15.4, "mean_absolute_difference_in_changes_between_members_as_percent_of_their_mean_size": 50.7}, "RPBE against r²SCAN+rVV10": {"on_each_member's_sign": {"agree": 6, "disagree": 0}, "on_each_pair's_order": {"agree": 12, "disagree": 2, "too_close_to_tell": 1}, "mean_difference": 0.89, "mean_absolute_difference_as_percent_of_the_mean_size": 21.5, "mean_absolute_difference_in_changes_between_members_as_percent_of_their_mean_size": 22.1}}}]}